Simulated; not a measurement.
{"formula": "Sc3Te4", "space_group": "C2/m", "property": "plasma frequency and Fermi velocity", "method": {"name": "r²SCAN+rVV10", "program": "The DFT code and BoltzTraP2 26.3.1", "known_error": "In our tests on 28 metals, its plasma frequencies missed the measured ones by 13% in the median and were mostly too high, most of all in the magnets Fe and FeSn, at 1.7 and 2.6 times the measured."}, "notes": ["BoltzTraP2 interpolated the bands from 464 irreducible k-points. The sums over the Fermi surface are at 300 K, without spin–orbit coupling. The plasma frequency is Drude's, unscreened. All electrons are taken to have one mean free path λ, which isn't calculated. Correlations that make electrons heavier are left out.", "These are the figures of the magnetic order that is given, and can change much with that order."], "caution": "The crystal's structure or ground state is in some doubt; see the notes after the results.", "values": {"plasma_frequency_eV": 1.42, "rms_fermi_velocity_1e5_m_per_s": 2.71, "resistivity_times_mean_free_path_1e-16_ohm_m2": 70.6, "lowest_plasma_frequency_eV": 0.69, "highest_plasma_frequency_eV": 2.19, "resistivity_times_mean_free_path_along_best_axis_1e-16_ohm_m2": 33.8, "resistivity_times_mean_free_path_along_worst_axis_1e-16_ohm_m2": 210}, "structure": {"cell": {"a": 15.221, "b": 4.114, "c": 7.209, "beta": 117.87}, "sites": [["Sc", "2a", 0, 0, 0], ["Sc", "4i", 0.254, 0, 0.2735], ["Te", "4i", 0.1182, 0, 0.4528], ["Te", "4i", 0.3709, 0, 0.0373]], "relaxed_in": "r²SCAN+rVV10", "starting_structure": "a calculated one from the Alexandria database"}, "ground_state": {"method": "r²SCAN+rVV10", "program": "dft", "energy_above_hull_meV_per_atom": 5, "magnetic_order": "antiferromagnetic", "kind_of_order_is_decided_in_this_method": false}, "notes_on_the_results": {"notes": ["The plasma frequency is 2.19 eV along b, 0.90 at 24° from [101] and 0.69 at 19° from [10−1], with a root mean square of 1.42. On their own k-mesh, these sums have 0.30 states per eV and atom at the Fermi level.", "The resistivity times λ is 33.8 × 10⁻¹⁶ Ω m² along b, 122 at 20° from [101] and 210 at 21° from c, with a harmonic mean of 70.6.", "The remaining notes are on the crystal's structure and ground state.", "The crystal lies 5 meV per atom above another structure of this formula, one built by analogy with a form of Y₃Te₄, in space group Pbam.", "The magnetic order is undecided, since the lowest states are too close to rank with confidence. DFT often gives a metal weak moments that the real one lacks, so this one's may not be real."]}, "run_times": {"this_property": ["r²SCAN+rVV10 single point with band energies, 5 runs (14 atoms, 240 k-points, spin-polarised): from 34 s (bands at 64 k-points) to 95 s (bands at 464 k-points) on 16 vCPUs (AMD EPYC), summing to 5.8 min.", "BoltzTraP2, band interpolation and Boltzmann transport, 3 runs (14 atoms, 10 bands): from 3 s (64 irreducible k-points) to 4 s (464 irreducible k-points) on 4 vCPUs (AMD EPYC), summing to 10 s.", "Together these used 93 vCPU-minutes."]}}